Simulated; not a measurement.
{"formula": "ScSbTe3", "space_group": "Pnma", "property": "point defect", "of": {"defect": "F on Te's site", "site": ["Te", "4c", 0.4944, 0.25, 0.6212]}, "method": {"name": "r²SCAN+rVV10 supercell at one k-point, searched from several starting structures in PBEsol, corrected for its size, and set against HSE06's band edges", "program": "VASP 6.6.1, with our DFT code for the band edges and the permittivity, and pydefect 0.10.1 for the correction", "known_error": "Twenty donors' levels were 0.15 eV from measured ones on average, but the seven deeper than 0.1 eV were 0.4 off and the worst 1.4; formation energies were 0.5 eV off for Schottky and Frenkel pairs, nearly all in halides, and a like calculation of neutral oxygen vacancies was 0.8 eV off."}, "notes": ["Charges from +1 to −1 were calculated, in a supercell of 60 atoms whose images lie 10.5 Å apart. There, at one mean-value k-point, away from Γ, VASP relaxed 15 defect structures with PBEsol, and then, with r²SCAN+rVV10, the best at each charge that the defect held. A relaxation stops, often at its first step in the second functional, once it is predicted to gain under 4 meV more in the first or 8 meV in the second, and that gain is counted. One that runs out of steps may have up to 50 meV left. The size correction (after Kumagai and Oba) uses a static permittivity of 19 to 35 by axis. Of three sites it is on the one that is lowest at a charge of +1, by 0.02 and 0.48 eV in PBEsol. Its other charges were started only there, and on another site its levels may differ.", "F₂ is taken as no richer than at 1000 K and 1 bar, and all else is at 0 K.", "Only the nearest neighbours are listed, so longer bonds may be left out.", "The remaining notes are on the crystal's structure and ground state.", "Without spin–orbit coupling, a narrow gap in r²SCAN+rVV10 of a compound of Sb, Te, Hg or Tl can be too wide as well as too narrow.", "With spin–orbit coupling a gap in r²SCAN+rVV10 is usually too narrow, so it needn't be nearer the real one than the gap without."], "caution": "The crystal's structure or ground state is in some doubt; see the notes after the results.", "values": {"host_band_gap_eV": 1.15, "stable_charges": [1, -1], "transition_levels": [{"charges": "+1/-1", "above_valence_band_eV": 0.81, "below_conduction_band_eV": 0.35}], "formation_energy_with_fermi_level_at_valence_band_top_eV": {"+1": 0.62, "0": 1.55, "-1": 2.23}, "formation_energy_with_fermi_level_in_mid_gap_eV": 1.2, "growth_for_these_energies": {"favours_the_defect": "most", "chemical_potentials_from_elements_at_0_K_eV": {"F": -4.61, "Te": -0.2}, "in_equilibrium_with": ["the phases into which the crystal would decompose, in its place", "solid Sb₂Te₃ from the Materials Project", "solid Sc₂Te₃ from the Materials Project", "solid ScF₃ from the Materials Project", "solid Sb₈Te₉"]}, "capture_of_a_carrier": {"charge_before": -1, "captures": "hole", "zero_phonon_line_eV": 0.68, "relaxation_energy_eV": 0.34, "mean_phonon_energy_meV": 11, "huang_rhys_factor": 30.7, "classical_barrier_to_nonradiative_capture_eV": 0.09, "emission_peak_if_radiative_eV": 0.34, "emission_width_at_300_K_eV": 0.31}}, "structure": {"cell": {"a": 10.54, "b": 4.187, "c": 14.708}, "sites": [["Sc", "4c", 0.1518, 0.25, 0.0357], ["Sb", "4c", 0.047, 0.25, 0.6447], ["Te", "4c", 0.1666, 0.25, 0.4688], ["Te", "4c", 0.2885, 0.25, 0.2102], ["Te", "4c", 0.4944, 0.25, 0.6212]], "relaxed_in": "r²SCAN+rVV10", "starting_structure": "a calculated one from the Alexandria database"}, "ground_state": {"method": "r²SCAN+rVV10", "program": "our DFT code", "energy_above_hull_meV_per_atom": 21, "magnetic_order": "none"}, "notes_on_the_results": {"notes": ["Aligned by the mean electrostatic potential, HSE06's valence-band top lies 0.16 eV below r²SCAN+rVV10's, and its conduction-band bottom 0.17 eV above r²SCAN+rVV10's, whose gap is 0.83 eV with the supercell's settings. These values leave out spin–orbit coupling, which narrows the ground state's gap by 0.16 eV. Unless it is said below, a deep level stays put while those edges move, so its depth changes by that edge's shift.", "The level (+1/−1) takes more than one electron at once (negative U), and there the charge 0 lies 0.12 eV higher.", "At a charge of +1, it has 2 Sc at 2.06 to 2.08 Å, where Te had 3 Sc at 2.84 to 2.89 Å (of which 1 Sc is now 3.34 Å away), and lies 1.0 Å off the site. At a charge of −1, it has 2 Sc at 2.05 Å, where Te had 3 Sc at 2.84 to 2.89 Å (of which 1 Sc is now 3.63 Å away), and lies 1.0 Å off the site, and one Te atom has moved 1.5 Å towards the defect's site.", "These energies put the crystal 21 meV per atom above its competing phases of other formulas, which is within the functional's error, so it is taken as level with them, which narrows the chemical potentials' range or fixes them.", "At a charge of −1 the defect can capture a hole from the valence-band top, which frees 0.68 eV. The atoms then move, by 10.5 amu^½ Å in mass-weighted distance, and give 0.34 eV to phonons, so the emission peaks at 0.34 eV. Of that relaxation, 0.04 eV is the correction for the cell's size, mostly for the ions' polarisation beyond it. The motion and its forces are only those within the cell. By the forces that set off that motion, the phonons' mean energy is 11 meV, and so the Huang–Rhys factor is 31. That makes the band 0.14 eV wide at half its height in the cold, and 0.31 eV at 300 K. The two states' parabolas cross 0.09 eV up, which is the classical barrier to capture without light. Any error in HSE06's gap passes into these energies. This capture is at the level (0/−1), 0.68 eV above the valence-band top and 0.47 eV below the conduction-band bottom. That isn't among the levels above, since the state at a charge of 0 misses being stable by 0.12 eV where it comes nearest. In that state, with one unpaired electron and 58% of the atoms' spin on one Sb and one Te, it has 2 Sc at 2.06 Å, where Te had 3 Sc at 2.84 to 2.89 Å (of which 1 Sc is now 3.45 Å away), and lies 1.0 Å off the site, and one Te atom has moved 0.9 Å towards the defect's site. Stiff modes rule the phonons' mean energy, so the Huang–Rhys factor is a lower bound. In our tests in GaN, this method's emission peaks were 0.15 to 0.9 eV too low.", "The remaining notes are on the crystal's structure and ground state.", "The ground state's band edges weren't searched for again with spin–orbit coupling, so its gap with that may be too wide."]}, "run_times": {"this_property": ["Our DFT code, r²SCAN single point, 2 runs (20 atoms): 11 s (16 k-points) and 35 s (60 k-points) on 4 vCPUs.", "Our DFT code, r²SCAN single point with band energies, 2 runs (20 atoms, 48 k-points): 9 s (bands at 12 k-points) and 27 s (bands at 75 k-points) on 16 vCPUs (AMD EPYC).", "Our DFT code, r²SCAN single point with band energies (20 atoms, 32 k-points, bands at 4 k-points): 28 s on 4 vCPUs (Intel Xeon 6975P-C).", "Our DFT code, HSE06 single point with band energies (20 atoms, 24 k-points, bands at 5 k-points): 6.2 min on 32 vCPUs (AMD EPYC).", "Our DFT code, r²SCAN DFPT Γ-point phonons, permittivity and Born charges with their ground state (20 atoms, 48 k-points, 180-point k-mesh for the density and further k-points of its own for the field's response): 19 s on one H100 GPU.", "Our DFT code, r²SCAN DFPT Γ-point phonons with their ground state (20 atoms, 144 k-points): 6.0 min on 16 vCPUs (AMD EPYC).", "pydefect, finite-size charge corrections, 15 runs: 2 to 4 s each on 4 vCPUs, summing to 39 s.", "Its runs, timed or not, include those on the perfect crystal, and any on an element, but not those behind its hull of competing phases."]}}